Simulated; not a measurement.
{"formula": "Y5Ir3", "space_group": "P4/ncc", "property": "surface energy and work function", "of": {"face": "(0 0 1)", "terminations": ["Ir, with 2 Y at 0.85 Å, 4 Y at 1.58 Å and 4 Ir at 2.45 Å beneath it as cut", "Ir, with 4 Y at 1.58 Å and 4 Ir at 2.45 Å beneath it as cut"]}, "method": {"name": "r²SCAN on a slab", "program": "dft", "known_error": "In our r²SCAN tests, work functions were 0.2 eV too low on average and up to 0.7 (37 faces of 16 crystals), and five elements' mean surface energies within 21% of measurement; compounds' are untested."}, "notes": ["The surface stress is rough: in our test on one face of a metal, it went from 0.8 to 1.9 N/m with the mesh and the thickness.", "The cut isn't flat, but goes round some atoms.", "The cut breaks 16.9 Y–Ir (2.85 to 2.94 Å), 11.8 Y–Y (3.20 to 3.69 Å) and 1.7 Ir–Ir (3.20 Å) bonds per nm², for the two new faces together.", "The slab's two sides differ, so its energy and stress are their means, and any pair of numbers is in the order of the terminations.", "The slab is bare and stoichiometric. A learned potential (PET-OMat) chose its cut and starting positions, from which r²SCAN relaxed it, with its middle held. A reconstruction may have been missed, and no other thickness was tried.", "The values leave out spin–orbit coupling."], "caution": "The crystal's structure or ground state is in some doubt; see the notes after the results.", "values": {"mean_surface_energy_J_per_m2": 1.42, "work_function_eV": [2.95, 3.43], "mean_tensile_surface_stress_averaged_over_directions_N_per_m": 1.1, "outer_atoms_move_out_from_slab_middle_A": [{"Ir": -0.53}, {"Ir": -0.6}]}, "structure": {"origin_choice": 2, "cell": {"a": 10.877, "c": 6.393}, "sites": [["Y", "4b", 0.75, 0.25, 0], ["Y", "16g", 0.0421, 0.1613, 0.1141], ["Ir", "4c", 0.25, 0.25, 0.3665], ["Ir", "8f", 0.0968, 0.9032, 0.25]], "relaxed_in": "r²SCAN", "starting_structure": "a calculated one from the Materials Project", "slab": {"atoms": 64, "thickness_A": 12.8, "surface_cell": {"a": 10.88, "b": 10.88, "gamma": 90.0}}}, "ground_state": {"method": "r²SCAN", "program": "dft", "energy_above_hull_meV_per_atom": 0, "magnetic_order": "none"}, "notes_on_the_results": {"notes": ["Another cut of this face gives 1.49 J/m².", "The remaining notes are on the crystal's structure and ground state.", "Learned potentials relaxed some other structures of this formula and put them higher, and DFT didn't calculate them, so one may still be lower."]}, "run_times": {"this_property": ["The learned potential PET-OMat, first guess at the structure, which DFT may not use (32 atoms): 14 s on 4 vCPUs (AMD EPYC).", "The learned potential PET-OMat, screening and relaxations of candidate slabs, 5 runs: from 55 s (at most 112 atoms, 1 face) to 5.4 min (at most 112 atoms, 9 faces) on 16 vCPUs (AMD EPYC), summing to 12 min.", "r²SCAN relaxation in a fixed cell, 5 runs (cell with vacuum): from 39 s (32 atoms, 24 k-points, 5 steps) to 4.2 min (64 atoms, 18 k-points, 5 steps) on 16 vCPUs (AMD EPYC), summing to 11 min.", "r²SCAN single point, 8 runs: from 26 s (32 atoms, 45 k-points, cell with vacuum) to 3.0 min (64 atoms, 36 k-points, cell with vacuum) on 16 vCPUs (AMD EPYC), summing to 11 min.", "Together these used 9.2 vCPU-hours.", "These runs were for 5 cuts of its faces together."]}}